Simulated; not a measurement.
{"formula": "EuB6", "space_group": "Pm-3m", "property": "electric field gradients and quadrupole couplings", "method": {"name": "r²SCAN", "program": "dft", "known_error": "In our tests on 74 crystals, none a known magnet or with a U, 83 quadrupole couplings lay typically 10% from the measured ones, but small ones can be far off, and in four salts with nearly degenerate d orbitals Fe's Mössbauer splittings were mostly 1.6 to 3 times too large."}, "notes": ["The gradients are for atoms at rest. Vzz is the tensor's principal value of largest size. A coupling is the size of eQVzz/h, for the isotope's tabulated quadrupole moment Q (Stone, IAEA, INDC(NDS)-0833, 2021).", "Spin–orbit coupling is left out, which can move the gradients at and beside Eu. In our tests it moved some heavy elements' by next to nothing, and Bi's in Bi₂Se₃ by over half.", "The gradients are those of the magnetic state, whose order, uneven filling of the orbitals or slight distortion can give a site a gradient or an asymmetry that the structure's symmetry forbids. Where it makes a site's atoms differ, the largest is given. An NQR line leaves out the hyperfine field of that order, which would split it.", "The remaining notes are on the crystal's structure and ground state.", "r²SCAN puts Eu's filled 4f levels too high, which narrows the gap of a compound of divalent Eu or closes it, and its volume can be 5% too small. It also binds trivalent Eu too weakly, by about 0.6 eV for each Eu atom beyond its usual error, in our test against measurement.", "r²SCAN can choose the wrong magnetic order in a metal."], "caution": "Some of these results are doubtful; see the notes after them.", "values": {"sites": {"Eu": {"Vzz_1e21_V_per_m2": null}, "B": {"Vzz_1e21_V_per_m2": -1.16, "asymmetry": 0.0, "Vzz_axis": "along ⟨100⟩ (towards a neighbouring B)", "isotope": "11B", "quadrupole_coupling_size_MHz": 1.13, "highest_NQR_line_MHz": 0.567}}}, "structure": {"cell": {"a": 4.153}, "sites": [["Eu", "1a", 0, 0, 0], ["B", "6f", 0.2016, 0.5, 0.5]], "relaxed_in": "r²SCAN", "starting_structure": "a measured one from the Crystallography Open Database"}, "ground_state": {"method": "r²SCAN", "program": "dft", "energy_above_hull_meV_per_atom": 0, "magnetic_order": "antiferromagnetic", "kind_of_order_is_decided_in_this_method": false}, "notes_on_the_results": {"notes": ["In 10²¹ V/m², Vzz comes out as −0.05 (asymmetry 0.00) at Eu. That isn't given as a value, since it changes much with the k-points.", "Among the atoms of B, Vzz lies along 3 different directions.", "By Löwdin's projections, B's p orbital along the axis of Vzz holds 0.92 electrons, and the two across it 0.77 each on average. These counts move charge from anions to cations, so they compare only between sites with like neighbours, and to about 0.03 electron. In our tests an imbalance of under 0.2 electron followed the gradient poorly.", "The remaining notes are on the crystal's structure and ground state.", "The magnetic order is undecided, since the lowest states are too close to rank with confidence."]}, "run_times": {"this_property": ["r²SCAN single point with electric field gradients, 2 runs (28 atoms, spin-polarised): 26 s (196 k-points) and 44 s (324 k-points) on 16 vCPUs (AMD EPYC).", "r²SCAN single point (28 atoms, 432 k-points, spin-polarised): 60 s on 16 vCPUs (AMD EPYC).", "Together these used 35 vCPU-minutes."]}}